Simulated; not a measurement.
{"material": "amorphous SiO₂/largely crystalline HfO₂ with an oxide layer of La", "family": "dipole layers between amorphous silica and largely crystalline hafnia", "design": {"dopant": "La", "codopant": null, "share": 50}, "added_cations_1e14_per_cm2": {"La": 7.26}, "method": "Learned potentials made this structure. NEP89 quenched the two films, and PET-MAD relaxed them, and then, with every mass set to 25 u, melted the middle of the stack at 5000 K, held it at 3200 K for 4.5 ps, cooled it to 1400 K in 9 ps and then to 100 K, and relaxed it. r²SCAN at 500 eV (PAW, Γ point, dipole correction) then relaxed it for up to 12 steps, towards 0.12 eV/Å. Atoms tagged 0 stayed where the potentials put them, and those tagged 2 moved as one body. The undoped stacks' and crystalline oxides' values were calculated beforehand in the DFT code, with the same PAW files. A threshold shift is the vacuum step of a blank, which is the same stack with a layer of HfO₂, less this stack's.", "check_against_measurements": "This method missed its check: for six elements, differences between mean shifts were 0.32 V off, where 0.25 was allowed and predicting no change gives 0.44. That supports a large change's direction, and not its size. The other quantities are unchecked.", "limits": "There is no silicon channel, gate metal or fixed charge, and the layer was put at the interface by hand. The potentials have no explicit long-range electrostatics. PET-MAD's energies favour large dipoles more than r²SCAN's do, so it probably exaggerates differences between layers. The slab's free faces can set its gap. The melt's height is fixed by an assumed volume for each oxide, which the added thickness mostly repeats.", "note": "This is one small glass. Its step scatters from glass to glass by 0.6 to 1.2 V, depending on the layer, so only the mean of many is a prediction. A state's shares are as the DFT code divides it among the atoms, and another division would give other shares.", "zero_of_the_shifts": "The blank only adds HfO₂ to HfO₂, which should shift nothing, yet its vacuum step lies 0.26 ± 0.05 V from that of the stack with no layer, for an unknown cause. So the zero of these shifts is unsure by about that much, and those from the blank were mostly more negative than the measured ones.", "threshold_shift_of_all_cells_V": {"mean": -0.573, "standard_error": 0.06, "cells": 127, "mean_from_the_stack_with_no_layer": -0.309}, "r2SCAN": {"vacuum_step_hafnia_less_silica_eV": -1.343, "slab_gap_eV": 2.95, "highest_filled_state_shares": {"Si": 0.02, "O": 0.95, "Hf": 0.0, "La": 0.03}, "lowest_empty_state_shares": {"Si": 0.0, "O": 0.47, "Hf": 0.53, "La": 0.0}, "threshold_shift_V": -0.678, "largest_force_left_eV_per_angstrom": 0.075, "dopants": {"La": {"effective_coordination_number": 4.82, "oxygen_bond_angstrom": 2.388, "share_of_its_oxygens_on_Si": 0.38, "share_of_its_oxygens_on_Hf": 0.59}}, "Si_O_Si_bridges": 44, "oxygens_on_one_Si": 8, "O_O_bonds": 0}, "structure_from_the_learned_potentials": {"cell_angstrom": [10.5, 10.5, 30.0], "elements": "Si O O Si O O Si O O O O O O O O O O O Si Si O Si O O O O Si Si O O Si O O Si Si O Si O Si Si O O O O Si Si O O O O O O O Si Si O O O Si Si Si O O Si O O O Si O O O Si O Hf Hf O Hf O O O Hf O O Hf O O O O O O Hf Hf Hf O O O O Hf O Hf Hf O O Hf Hf O O Hf O Hf Hf O Hf O Hf O Hf O O O O O Hf O O Hf O O O Hf O O O O O O O O O O O Hf O Hf O La O O O La La La La La O O O O La O O O La O", "tags": "11011001011100100110111101100100010001010000011110010010001101101000101011122212211221222112121122221112122112222112111122112212112121122122111211111111111111111111", "positions_angstrom": [[3.91, 9.851, 11.671], [3.504, 6.703, 9.987], [6.627, 9.704, 5.62], [9.241, 1.926, 11.909], [8.558, 6.388, 12.096], [6.718, 4.893, 7.814], [4.509, 2.993, 8.527], [5.889, 2.897, 9.358], [7.6, 8.615, 7.912], [0.053, 1.002, 12.455], [5.975, 5.911, 12.281], [6.816, 9.639, 10.31], [5.556, 5.339, 5.476], [1.045, 4.351, 6.137], [3.927, 9.804, 10.077], [8.348, 3.036, 8.477], [1.243, 9.675, 5.751], [7.494, 4.639, 10.422], [1.825, 4.62, 12.47], [0.204, 8.68, 6.527], [3.547, 8.318, 12.058], [6.895, 10.201, 11.838], [2.647, 0.213, 12.286], [3.294, 5.908, 15.686], [4.457, 6.346, 7.596], [7.998, 0.914, 11.672], [2.606, 7.23, 11.202], [7.862, 9.688, 6.696], [9.864, 2.401, 6.44], [1.313, 4.474, 10.868], [4.021, 10.445, 8.636], [7.293, 3.114, 6.029], [2.915, 6.08, 5.503], [0.834, 3.148, 10.096], [3.371, 5.82, 8.659], [4.822, 3.277, 6.947], [7.117, 3.914, 9.057], [0.743, 10.194, 10.372], [1.555, 5.878, 6.393], [7.223, 6.036, 11.276], [3.652, 4.265, 9.076], [3.831, 10.454, 5.516], [1.917, 5.953, 7.974], [3.85, 1.557, 8.726], [6.113, 4.17, 6.475], [1.325, 0.716, 11.449], [6.989, 7.089, 10.021], [2.405, 6.187, 12.407], [5.272, 0.06, 12.196], [1.891, 1.73, 6.369], [5.171, 9.845, 7.655], [1.838, 2.003, 10.669], [8.015, 0.734, 7.185], [0.844, 2.901, 6.873], [7.989, 2.305, 14.411], [9.223, 9.119, 6.019], [2.683, 10.059, 7.801], [0.941, 3.118, 8.487], [0.244, 8.796, 9.738], [7.646, 8.461, 9.54], [2.395, 0.167, 6.314], [3.072, 3.703, 12.909], [7.38, 9.221, 12.994], [8.362, 2.306, 7.006], [1.218, 7.76, 10.543], [4.749, 7.971, 5.597], [0.517, 7.113, 6.135], [4.431, 6.442, 5.982], [9.193, 8.555, 10.1], [0.293, 8.938, 8.134], [9.852, 2.681, 10.626], [5.069, 9.499, 6.056], [5.97, 9.013, 18.87], [0.233, 9.276, 20.054], [2.193, 6.746, 21.031], [3.67, 9.155, 22.704], [4.788, 7.407, 22.993], [6.153, 0.404, 24.465], [8.693, 6.886, 17.481], [3.669, 5.66, 22.705], [4.786, 0.406, 22.99], [8.959, 1.058, 14.758], [4.631, 3.194, 16.084], [7.451, 9.149, 24.094], [3.67, 2.158, 22.703], [10.054, 0.454, 20.896], [8.921, 5.653, 22.705], [6.197, 2.15, 22.507], [8.596, 0.4, 24.516], [9.898, 7.322, 14.834], [2.92, 5.862, 17.528], [2.203, 9.154, 24.098], [5.748, 5.666, 20.188], [3.346, 3.907, 24.517], [0.995, 6.505, 17.637], [7.336, 0.938, 20.365], [8.595, 3.898, 24.514], [4.785, 3.908, 22.991], [8.6, 7.401, 24.522], [7.448, 2.149, 24.091], [3.087, 9.466, 16.299], [4.848, 5.584, 18.402], [2.356, 3.679, 17.79], [2.2, 2.156, 24.093], [3.992, 9.123, 19.383], [0.904, 3.906, 24.467], [8.922, 9.149, 22.704], [7.104, 9.282, 20.46], [5.006, 3.899, 20.924], [10.04, 7.401, 22.996], [10.036, 3.901, 22.991], [0.951, 9.144, 22.514], [7.451, 5.65, 24.094], [2.196, 8.588, 20.161], [5.439, 1.983, 20.276], [3.352, 7.408, 24.524], [9.129, 2.064, 19.997], [0.126, 7.334, 20.891], [4.295, 7.257, 20.824], [0.407, 9.468, 18.112], [6.199, 9.147, 22.51], [6.158, 7.401, 24.467], [3.694, 2.116, 17.491], [3.553, 0.044, 18.074], [6.154, 3.904, 24.465], [2.2, 5.656, 24.097], [3.324, 2.187, 19.72], [0.947, 2.15, 22.509], [10.106, 3.776, 20.671], [10.376, 7.882, 16.713], [6.198, 5.651, 22.509], [4.628, 8.813, 15.279], [0.948, 5.65, 22.511], [5.55, 2.248, 18.341], [3.063, 1.006, 15.818], [3.346, 0.407, 24.515], [8.92, 2.148, 22.701], [2.19, 5.296, 19.833], [0.909, 7.4, 24.472], [0.905, 0.406, 24.466], [7.278, 4.614, 19.398], [1.694, 3.246, 19.673], [4.814, 0.113, 20.806], [10.036, 0.4, 22.992], [8.818, 8.878, 19.649], [6.836, 8.16, 16.685], [7.104, 7.16, 20.494], [1.266, 9.118, 15.603], [8.691, 2.956, 13.016], [9.98, 0.892, 16.909], [9.475, 9.332, 13.868], [9.062, 6.084, 19.56], [6.546, 4.156, 17.053], [4.227, 2.121, 14.048], [8.175, 3.524, 15.46], [0.58, 4.525, 13.439], [8.549, 2.099, 18.146], [3.46, 7.96, 17.775], [9.069, 5.354, 14.004], [0.477, 1.892, 18.954], [6.477, 6.239, 15.585], [6.463, 1.946, 14.128], [4.683, 6.65, 14.058], [8.85, 9.355, 16.216]]}, "structure_after_r2SCAN": {"cell_angstrom": [10.5, 10.5, 30.0], "elements": "Si O O Si O O Si O O O O O O O O O O O Si Si O Si O O O O Si Si O O Si O O Si Si O Si O Si Si O O O O Si Si O O O O O O O Si Si O O O Si Si Si O O Si O O O Si O O O Si O Hf Hf O Hf O O O Hf O O Hf O O O O O O Hf Hf Hf O O O O Hf O Hf Hf O O Hf Hf O O Hf O Hf Hf O Hf O Hf O Hf O O O O O Hf O O Hf O O O Hf O O O O O O O O O O O Hf O Hf O La O O O La La La La La O O O O La O O O La O", "tags": "11011001011100100110111101100100010001010000011110010010001101101000101011122212211221222112121122221112122112222112111122112212112121122122111211111111111111111111", "positions_angstrom": [[3.892, 9.866, 11.659], [3.449, 6.708, 9.995], [6.627, 9.704, 5.62], [9.202, 1.955, 11.831], [8.591, 6.315, 12.152], [6.718, 4.893, 7.814], [4.509, 2.993, 8.527], [5.89, 2.896, 9.351], [7.6, 8.615, 7.912], [-0.02, 0.974, 12.362], [5.959, 5.977, 12.236], [6.75, 9.69, 10.22], [5.556, 5.339, 5.476], [1.045, 4.351, 6.137], [3.892, 9.792, 10.067], [8.348, 3.036, 8.477], [1.243, 9.675, 5.751], [7.487, 4.65, 10.416], [1.909, 4.659, 12.378], [0.204, 8.68, 6.527], [3.547, 8.334, 12.056], [6.867, 10.283, 11.732], [2.607, 0.217, 12.256], [2.923, 5.928, 15.584], [4.457, 6.346, 7.596], [7.913, 1.033, 11.511], [2.566, 7.296, 11.193], [7.862, 9.688, 6.696], [9.864, 2.401, 6.44], [1.373, 4.566, 10.783], [4.021, 10.445, 8.636], [7.293, 3.114, 6.029], [2.915, 6.08, 5.503], [0.852, 3.213, 10.09], [3.371, 5.82, 8.659], [4.822, 3.277, 6.947], [7.117, 3.914, 9.057], [0.799, 10.336, 10.223], [1.555, 5.878, 6.393], [7.251, 6.041, 11.297], [3.652, 4.265, 9.076], [3.831, 10.454, 5.516], [1.917, 5.953, 7.974], [3.85, 1.557, 8.726], [6.113, 4.17, 6.475], [1.308, 0.769, 11.412], [7.094, 7.12, 10.054], [2.24, 6.294, 12.408], [5.247, 0.116, 12.143], [1.891, 1.73, 6.369], [5.171, 9.845, 7.655], [1.857, 2.109, 10.753], [8.015, 0.734, 7.185], [0.844, 2.901, 6.873], [7.968, 2.315, 14.356], [9.223, 9.119, 6.019], [2.683, 10.059, 7.801], [0.941, 3.118, 8.487], [0.238, 8.908, 9.728], [7.653, 8.515, 9.542], [2.395, 0.167, 6.314], [3.31, 3.978, 12.781], [7.41, 9.3, 12.843], [8.362, 2.306, 7.006], [1.192, 7.893, 10.572], [4.749, 7.971, 5.597], [0.517, 7.113, 6.135], [4.431, 6.442, 5.982], [9.187, 8.726, 10.123], [0.293, 8.938, 8.134], [9.868, 2.764, 10.611], [5.069, 9.499, 6.056], [5.692, 9.012, 18.779], [-0.041, 9.285, 20.011], [1.925, 6.735, 20.937], [3.384, 9.168, 22.613], [4.501, 7.42, 22.902], [5.866, 0.417, 24.374], [8.482, 6.845, 17.416], [3.382, 5.674, 22.614], [4.499, 0.419, 22.9], [8.905, 1.034, 14.66], [4.447, 3.241, 15.979], [7.165, 9.162, 24.003], [3.384, 2.171, 22.612], [9.77, 0.475, 20.813], [8.634, 5.666, 22.614], [5.91, 2.163, 22.416], [8.309, 0.413, 24.425], [9.882, 7.267, 14.814], [2.684, 5.877, 17.434], [1.916, 9.167, 24.007], [5.477, 5.652, 20.087], [3.06, 3.921, 24.426], [0.755, 6.496, 17.655], [7.053, 0.942, 20.286], [8.309, 3.911, 24.424], [4.498, 3.922, 22.9], [8.314, 7.415, 24.431], [7.161, 2.162, 24.0], [2.913, 9.46, 16.17], [4.61, 5.583, 18.3], [2.114, 3.664, 17.655], [1.913, 2.169, 24.002], [3.706, 9.145, 19.279], [0.617, 3.919, 24.376], [8.635, 9.162, 22.613], [6.821, 9.282, 20.368], [4.697, 3.904, 20.835], [9.753, 7.414, 22.905], [9.749, 3.914, 22.901], [0.664, 9.158, 22.423], [7.164, 5.664, 24.003], [1.923, 8.585, 20.074], [5.161, 1.99, 20.18], [3.065, 7.421, 24.433], [8.842, 2.093, 19.914], [-0.147, 7.338, 20.816], [4.017, 7.252, 20.734], [0.127, 9.462, 18.076], [5.912, 9.161, 22.419], [5.872, 7.415, 24.376], [3.488, 2.121, 17.346], [3.287, 0.048, 17.946], [5.867, 3.918, 24.374], [1.913, 5.67, 24.006], [3.062, 2.17, 19.589], [0.66, 2.163, 22.418], [9.815, 3.805, 20.593], [10.153, 7.872, 16.711], [5.911, 5.664, 22.418], [4.458, 8.709, 15.209], [0.662, 5.663, 22.42], [5.307, 2.221, 18.243], [3.011, 0.991, 15.652], [3.059, 0.42, 24.424], [8.633, 2.162, 22.61], [1.948, 5.265, 19.775], [0.622, 7.414, 24.381], [0.618, 0.419, 24.375], [7.016, 4.552, 19.36], [1.456, 3.244, 19.526], [4.519, 0.125, 20.707], [9.749, 0.413, 22.901], [8.542, 8.887, 19.592], [6.576, 8.103, 16.621], [6.822, 7.15, 20.395], [1.036, 9.216, 15.578], [8.658, 2.961, 12.966], [9.724, 0.861, 16.866], [9.441, 9.285, 13.833], [8.801, 6.064, 19.516], [6.423, 4.077, 16.976], [4.184, 2.184, 13.939], [8.221, 3.507, 15.427], [0.713, 4.268, 13.337], [8.248, 2.101, 18.065], [3.206, 7.968, 17.677], [9.285, 5.247, 13.988], [0.185, 1.906, 18.877], [6.2, 6.133, 15.605], [6.425, 2.004, 14.14], [4.52, 6.47, 14.003], [8.627, 9.288, 16.115]]}, "run_times": ["melt and quench of 2 cells with the learned potential PET-MAD, 64 runs (164 atoms): 2,375 to 5,383 s each on 4 vCPUs (AMD EPYC, Intel Xeon).", "r²SCAN relaxation, 128 runs (164 atoms): 133 to 978 s each on 16 vCPUs (AMD EPYC, Intel Xeon).", "HSE06 single point, 4 runs (164 atoms): 462 to 799 s each on 16 vCPUs (AMD EPYC, Intel Xeon)."]}